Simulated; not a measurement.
{"formula": "CaMn2Si2", "space_group": "I4/mmm", "property": "relaxed structure and formation energy", "method": {"name": "r²SCAN", "program": "dft", "known_error": "On magnetic metals in our tests, it missed measured formation enthalpies by 0.08 eV per atom and volumes by 2% on average. Its competing phases and elements may have used one too. Put on one zero, their energies agreed within 0.13 meV per atom in nine of ten, but about one magnetic run in fifty ended in another state."}, "notes": ["A learned potential took the relaxation's first steps, and DFT finished it. No distortion of lower symmetry was looked for, except any that an order of spins or orbitals brings, so the crystal may be unstable against one.", "The hull is built from a list of measured and predicted phases of these elements, in the same method. Most of those were relaxed by a learned potential and then loosely by DFT, which in a few left the potential's cell as it was.", "In our tests the cohesive energies of 22 transition metals missed by 0.4 eV per atom on average, and a compound carries its elements' errors in proportion.", "The states at the Fermi level are averaged over about 0.1 eV.", "The formation energy is relative to fcc Ca, antiferromagnetic δ-Mn (lower in r²SCAN than its usual form) and diamond Si.", "Our list of phases has no other structure of this formula, so none was compared.", "r²SCAN can give a metal moments that are too large, or that the real one lacks, and can choose the wrong order.", "r²SCAN's large moments on Mn made several metals' volumes over 5% too large in our tests."], "structure": {"cell": {"a": 4.104, "c": 10.438}, "sites": [["Ca", "2a", 0, 0, 0], ["Mn", "4d", 0, 0.5, 0.25], ["Si", "4e", 0, 0, 0.384]], "relaxed_in": "r²SCAN", "before_relaxation": {"source": "a calculated one from the Open Quantum Materials Database", "space_group": "I4/mmm", "cell": {"a": 3.932, "c": 10.421}, "sites": [["Ca", "2a", 0, 0, 0], ["Mn", "4d", 0, 0.5, 0.25], ["Si", "4e", 0, 0, 0.3763]]}}, "values": {"formation_energy_eV_per_atom": -0.491, "energy_above_hull_meV_per_atom": 0, "cohesive_energy_eV_per_atom": 4.07, "band_gap_eV": 0.0, "states_at_fermi_level_per_eV_per_atom": 0.33, "unenhanced_sommerfeld_coefficient_mJ_per_K2_per_mol_of_atoms": 0.79, "density_g_per_cm3": 3.89, "volume_Å3_per_atom": 17.58, "magnetic_order": "antiferromagnetic", "kind_of_order_is_decided_in_this_method": true, "net_moment_μB_per_formula_unit": 0.0, "dimensions_of_bonding": 3, "is_polar": false, "nearest_neighbours_Å": {"Si–Si": 2.42, "Mn–Si": 2.48, "Ca–Si": 3.14}, "neighbours": {"Ca": "8 Si at 3.14 Å and 8 Mn at 3.32 Å", "Mn": "4 Si at 2.48 Å, 4 Mn at 2.90 Å and 4 Ca at 3.32 Å", "Si": "1 Si at 2.42 Å, 4 Mn at 2.48 Å and 4 Ca at 3.14 Å"}, "lowest_mixture_of_other_formulas": [{"formula": "Mn5Si3", "space_group": "P6_3/mcm", "share_of_atoms": 0.533, "formation_energy_eV_per_atom": -0.378, "structure_is_from": "the Materials Project"}, {"formula": "CaSi", "space_group": "Cmcm", "share_of_atoms": 0.267, "formation_energy_eV_per_atom": -0.609, "structure_is_from": "the Materials Project"}, {"formula": "CaMnSi", "space_group": "P4/nmm", "share_of_atoms": 0.2, "formation_energy_eV_per_atom": -0.525, "structure_is_from": "the Materials Project"}], "energy_above_that_mixture_meV_per_atom": -22}, "notes_on_the_results": {"notes": ["The relaxed crystal is itself among the listed phases, one built by analogy with a form of CaFe₂Si₂."]}, "run_times": {"relaxation_and_ground_state": ["The learned potential PET-OMat, first guess at the structure, which DFT may not use (5 atoms): 9 s on 4 vCPUs (AMD EPYC).", "r²SCAN single point, 23 runs: from 5 s (5 atoms, 128 k-points, spin-polarised) to 23 s (5 atoms, 972 k-points, spin-polarised) on 4 vCPUs (AMD EPYC), summing to 5.2 min.", "r²SCAN single point, 3 runs (spin-polarised, light settings): from 4 s (10 atoms, 288 k-points) to 21 s (20 atoms, 144 k-points) on 16 vCPUs (AMD EPYC), summing to 33 s.", "r²SCAN relaxation, 2 runs (5 atoms, 512 k-points, spin-polarised, 6 steps): 15 to 33 s each on 4 vCPUs (AMD EPYC).", "r²SCAN relaxation (5 atoms, 512 k-points, spin-polarised, 6 steps): 15 s on 16 vCPUs (AMD EPYC).", "r²SCAN single point with band energies (5 atoms, 972 k-points, bands at 210 k-points, spin-polarised): 12 s on 16 vCPUs (AMD EPYC).", "Together these used 41 vCPU-minutes."]}}